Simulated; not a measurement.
{"formula": "Bi12TiO20", "space_group": "I23", "property": "point defect", "of": {"defect": "interstitial H"}, "method": {"name": "HSE06 supercell at one k-point, with the atoms held where r²SCAN left them after a search in PBEsol, and corrected for its size", "program": "VASP 6.6.1, with our DFT code for the band gap and the permittivities, and pydefect 0.10.1 for the correction", "known_error": "Hydrogen's levels were 0.09 eV from measured ones on average in eight semiconductors, though in wide gaps it came out deep where a shallow state is also seen."}, "notes": ["Charges from +1 to −1 were calculated, in a supercell of 66 atoms whose images lie 10.2 Å apart. There, at one mean-value k-point, away from Γ, VASP relaxed nine defect structures with PBEsol, and then, with r²SCAN, the best at each charge that the defect held. A relaxation stops, often at its first step in the second functional, once it is predicted to gain under 4 meV more in the first or 8 meV in the second, and that gain is counted. One that runs out of steps may have up to 50 meV left. The size correction (after Kumagai and Oba) uses a static permittivity of 42.", "Only its likeliest places were calculated, so a lower one may have been missed. Only the nearest neighbours are listed, so longer bonds may be left out.", "In such a compound of Bi and Ti, HSE06's gap may be too wide as well as too narrow, and the levels' depths err with it.", "The remaining notes are on the crystal's structure and ground state.", "With spin–orbit coupling a gap in r²SCAN is usually too narrow, so it needn't be nearer the real one than the gap without."], "caution": "The crystal's structure or ground state is in some doubt; see the notes after the results.", "structure": {"cell": {"a": 10.216}, "sites": [["Bi", "24f", 0.0159, 0.1769, 0.3189], ["Ti", "2a", 0, 0, 0], ["O", "8c", 0.1932, 0.1932, 0.1932], ["O", "8c", 0.3967, 0.3967, 0.3967], ["O", "24f", 0.0125, 0.3667, 0.7479]], "relaxed_in": "r²SCAN", "starting_structure": "a calculated one from the Materials Project"}, "values": {"host_band_gap_eV": 3.53, "stable_charges": [1, -1], "transition_levels": [{"charges": "+1/-1", "above_valence_band_eV": 2.97, "below_conduction_band_eV": 0.56}]}, "ground_state": {"method": "r²SCAN", "program": "our DFT code", "energy_above_hull_meV_per_atom": 0, "magnetic_order": "none"}, "notes_on_the_results": {"notes": ["VASP then ran HSE06 on three of the defect's structures and on the perfect cell, with the atoms held. Those are the states that were stable in r²SCAN or might become so, and the hybrid hasn't tested any other charge. The valence-band top is the perfect cell's highest level, moved by r²SCAN's step from its k-point to the true top, and the gap of 3.5 eV is HSE06's by our DFT code. These values leave out spin–orbit coupling, which narrows the ground state's gap by 0.29 eV.", "As the Fermi level rises through the gap, the defect's charge goes from +1 to −1. (+1/−1) lies 2.97 eV above the valence-band top and 0.56 eV below the conduction-band bottom. It takes more than one electron at once (negative U), and there the charge 0 lies 0.56 eV higher by a hydrogen-like estimate.", "Counting from the valence-band top, the study from r²SCAN's energies, in the same gap, has (+1/−1) at 2.85 eV.", "At a charge of +1, it has 1 O at 0.98 Å. At a charge of −1, it has 4 Bi at 2.47 to 2.51 Å and 8 O at 2.89 to 2.92 Å.", "The remaining notes are on the crystal's structure and ground state.", "The ground state's band edges weren't searched for again with spin–orbit coupling, so its gap with that may be too wide.", "Without spin–orbit coupling, a wide gap in r²SCAN of an oxide of Bi is typically within about 10% of the measured edge of absorption."]}, "run_times": {"this_property": ["Our DFT code, r²SCAN single point (33 atoms, 5×5×5 k-mesh): 18 s on 16 vCPUs (AMD EPYC).", "Our DFT code, HSE06 single point with band energies (33 atoms, 3×3×3 k-mesh, bands at 2 k-points): 2.4 min on 16 vCPUs (AMD EPYC).", "Our DFT code, r²SCAN single point with band energies (33 atoms, 32 k-points, bands at 4 k-points): 29 s on 4 vCPUs (AMD EPYC).", "Our DFT code, r²SCAN DFPT Γ-point phonons, permittivity and Born charges with their ground state (33 atoms, 3×3×3 k-mesh, further k-points of its own for the field's response): 3.2 min on 16 vCPUs (AMD EPYC).", "pydefect, finite-size charge corrections, 15 runs: 2 to 4 s each on 4 vCPUs (AMD EPYC), summing to 39 s.", "Its runs, timed or not, include those on the perfect crystal, and the semilocal search for the defect's structures."]}}